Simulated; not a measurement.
{"formula": "Sn3O4", "space_group": "P2_1/c", "property": "core-level shift in X-ray photoemission", "of": {"line": "O 1s", "reference": "IrO₂, in space group 136"}, "method": {"name": "r²SCAN without spin–orbit coupling, with a core electron taken out of one atom in a supercell of 56 atoms, and the valence electrons relaxed (ΔSCF). Our own script subtracts the reference crystal's result", "program": "VASP 6.6.1, with our DFT code and pydefect 0.10.1 for a charged supercell's images", "known_error": "In our tests on 16 lines of oxides with a gap, 11 shifts were 0.4 to 1.5 eV above the measured ones, by 1.1 on average, and the others, which were Ti's and those of the narrow-gap Bi₂O₂Se, were up to 0.8 below them."}, "notes": ["The hole leaves the supercell charged. The screening part includes a correction of +0.38 eV for its periodic images, with the electrons' permittivity of 5.2 to 5.8 that our DFT code gives in r²SCAN.", "Counted from the valence band's top, as the known error's measurements of such crystals are too, a shift tells as much of that top as of the atom's charge. Counted from the Fermi level, as most spectra are, the line would lie higher by up to that top's real distance from the conduction band. The top is r²SCAN's, whose error differs between kinds of state, so a small shift between two crystals with unlike tops may be the functional's.", "The sites of O are numbered as the structure lists them, and a value without a site is the mean over its atoms.", "A positive shift is a higher binding energy than the reference's. The initial-state part is from the level's depth in the ground state, and the screening part is positive where the hole is screened less well than in the reference. Satellites, vibrations and surfaces are left out.", "The level's depth is from the crystal's own cell, and the screening part from two runs of the supercell with the same settings, with the hole and without. There the hole's atom is a species of its own, and the others may have softer PAW files.", "The reference was calculated at its measured structure.", "The remaining notes are on the crystal's structure and ground state.", "The gap in r²SCAN+rVV10 is typically 20 to 30% too narrow, by our tests."], "values": {"binding_energy_from_the_valence_band_top_eV": 529.25, "binding_energy_shift_eV": -0.75, "initial_state_part_eV": -2.0, "screening_part_eV": 1.26, "binding_energy_from_the_valence_band_top_by_site_eV": {"O1": 529.24, "O2": 529.27}, "binding_energy_shift_by_site_eV": {"O1": -0.76, "O2": -0.73}, "initial_state_part_by_site_eV": {"O1": -2.08, "O2": -1.93}, "screening_part_by_site_eV": {"O1": 1.32, "O2": 1.19}, "counted_from": "the valence band's top", "reference_counted_from": "the Fermi level"}, "structure": {"cell": {"a": 8.142, "b": 4.843, "c": 5.751, "beta": 94.85}, "sites": [["Sn", "2a", 0, 0, 0], ["Sn", "4e", 0.3263, 0.0018, 0.7091], ["O", "4e", 0.0966, 0.1976, 0.7246], ["O", "4e", 0.2313, 0.6803, 0.5027]], "relaxed_in": "r²SCAN+rVV10", "starting_structure": "a calculated one from the Materials Cloud three-dimensional crystals database, as copied in the data set Massive Atomic Diversity"}, "ground_state": {"method": "r²SCAN+rVV10", "program": "our DFT code", "energy_above_hull_meV_per_atom": 25, "magnetic_order": "none"}, "run_times": {"this_property": ["Our DFT code, r²SCAN DFPT permittivity and Born charges with their ground state (14 atoms, 80 k-points, 384-point k-mesh for the field's response in a reduced basis): 6.2 min on 16 vCPUs (Intel Xeon).", "pydefect, image-charge correction: 3 s on 4 vCPUs (AMD EPYC).", "Its runs, timed or not, include those on its reference."]}}